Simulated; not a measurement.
{"formula": "NiRhPt2", "space_group": "I4/mmm", "property": "magnetic ground state among collinear orders", "method": {"name": "r²SCAN", "program": "dft", "known_error": "On metals of V to Ni other than oxides and halides in our tests, it told rightly whether a magnet has a net moment or is an antiferromagnet in 82 of 96, made strong magnets' net moments 14% too large on average, and gave moments to 13 of 22 that have no magnetic order. Its competing phases and elements may have used any of our builds. Put on one zero, their energies agreed within 0.13 meV per atom in nine of ten, but about one magnetic run in fifty ended in another state."}, "notes": ["The moments are spins alone, and a site's is that within a sphere whose radius is about 0.4 of its atom's shortest bond.", "The values with spin–orbit coupling rest on a further run, with no atom moved and the spins started along c. All the others leave it out.", "Moments that are too large can reverse the polarisation's sign, as they do in iron.", "In our tests r²SCAN made most magnetic metals' net moments too large, a few by over half. A weak moment can be several times too large, and even a large one may not be real.", "The magnetic orders were compared without spin–orbit coupling, which is strong on Rh, and can change which is lowest."], "caution": "Some of these results are doubtful; see the notes after them.", "values": {"magnetic_order": "ferromagnetic", "kind_of_order_is_decided_in_this_method": true, "net_moment_μB_per_formula_unit": 2.5, "magnetisation_T": 0.52, "site_moments_μB": {"Ni": 0.98, "Rh": 0.91, "Pt": 0.37}, "spin_polarisation_at_fermi_level_percent": -15, "with_spin_orbit": {"sizes_of_spin_moments_μB": {"Ni": 0.94, "Rh": 0.81, "Pt": 0.33}, "net_spin_moment_μB_per_formula_unit": 2.3}, "without_it_on_the_same_k_points": {"sizes_of_spin_moments_μB": {"Ni": 0.98, "Rh": 0.91, "Pt": 0.37}, "net_spin_moment_μB_per_formula_unit": 2.51}, "list_of_orders": [{"order": "parallel spins", "energy_meV_per_magnetic_atom": 0}, {"order": "spins opposed in none of the Ni–Ni pairs at 3.81 Å and all of the Ni–Rh pairs at 3.84 Å (0.6 μB on Rh and no moment on Pt)", "energy_meV_per_magnetic_atom": 40}, {"order": "spins opposed in all of the Ni–Ni pairs at 3.81 Å (no moment on Rh and no moment on Pt)", "energy_meV_per_magnetic_atom": 57}]}, "structure": {"cell": {"a": 3.813, "c": 7.669}, "sites": [["Ni", "2a", 0, 0, 0], ["Rh", "2b", 0, 0, 0.5], ["Pt", "4d", 0, 0.5, 0.25]], "relaxed_in": "r²SCAN", "starting_structure": "a calculated one from the Alexandria database"}, "ground_state": {"method": "r²SCAN", "program": "dft", "energy_above_hull_meV_per_atom": 24}, "notes_on_the_results": {"notes": ["By their coarse meshes of k-points, the list's energies can be several meV off.", "The polarisation is averaged over about 0.1 eV, and is negative since it favours the minority spin.", "This is the lowest state found from 14 collinear starts. The list's distances and energies, per Ni or Rh atom, are from rougher runs with fewer k-points, on the structure relaxed from parallel spins. With the two compared states relaxed and with the full k-points, the best other state lies 40 meV per Ni or Rh atom higher. The list leaves out further states, from +59 up."]}}